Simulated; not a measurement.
{"formula": "ZnSiO3", "space_group": "C2/c", "property": "vacancy", "of": {"defect": "O vacancy", "site": ["O", "8f", 0.1207, 0.2606, 0.1253], "charge": 0}, "method": {"name": "r²SCAN supercell, relaxed in a fixed cell", "program": "dft", "known_error": "In 25 pure metals the vacancy's energy was 0.3 eV from the measured one on average and up to 1.1 eV off, and O's in twelve oxides 0.8 eV and up to 1.9; no alloy or metallic compound was checked, and of magnetic compounds only two oxides, whose O vacancies were 0.3 and 0.9 eV too high."}, "notes": ["It is in a supercell of 120 atoms that repeats every 10.6 Å.", "In the compound the chemical potential of O is at most its element's, and wherever it is lower, the vacancy costs less by as much.", "Only the neutral defect was calculated, though in a crystal with a gap a charged one may cost less.", "An element's sites are numbered in the order in which the structure lists them.", "The remaining notes are on the crystal's structure and ground state.", "The measured crystal that matches it was made under high pressure, and may be only metastable at normal pressure.", "The gap in r²SCAN is typically 20 to 30% too narrow, by our tests."], "values": {"formation_energy_with_its_atom_put_in_its_element_eV": 5.21, "the_same_with_no_atom_moved_eV": 5.91, "element_as": "O₂ molecules", "change_of_net_moment_muB": 0.0}, "structure": {"cell": {"a": 9.8, "b": 9.204, "c": 5.294, "beta": 111.72}, "sites": [["Zn", "4e", 0, 0.109, 0.25], ["Zn", "4e", 0, 0.766, 0.25], ["Si", "8f", 0.1976, 0.4154, 0.2334], ["O", "8f", 0.1207, 0.2606, 0.1253], ["O", "8f", 0.1231, 0.0865, 0.644], ["O", "8f", 0.1448, 0.4735, 0.4737]], "relaxed_in": "r²SCAN", "starting_structure": "a measured one from the Crystallography Open Database"}, "ground_state": {"method": "r²SCAN", "program": "dft", "energy_above_hull_meV_per_atom": 28, "magnetic_order": "none"}, "notes_on_the_results": {"notes": ["Of the sites that DFT relaxed, the cheapest is O1.", "Relaxing moves the nearest atoms: 1 Si by 0.12 Å inwards; 1 Zn by 0.41 Å inwards. The only distance that shortens by 0.4 Å or more, to under 3.6 Å, is Si–Zn, from 3.07 to 2.49 Å.", "The crystal's gap in r²SCAN is 4.21 eV, and the vacancy leaves 2.0 electrons in it, about 0.9 eV above the valence band.", "A learned potential (PET-OMat) gave DFT its first guesses, and found no other low minimum by pushing the atoms around this vacancy. From the undistorted crystal, DFT reached the same energy. Also relaxed: O2, 0.13 eV higher (its largest move is Zn's 0.61 Å, its shortest new contact is Si–Zn at 2.50 Å and its highest filled level lies about 0.9 eV above the valence band); O3, 0.64 eV higher (its largest move is O's 0.48 Å, its shortest new contact is Si–Si at 2.52 Å and its highest filled level lies about 0.4 eV above the valence band)."]}, "run_times": {"this_property": ["The learned potential PET-OMat, relaxations of a supercell with a vacancy (119 atoms, 3 defect positions): 3.9 min on 16 vCPUs (AMD EPYC).", "r²SCAN relaxation in a fixed cell, 7 runs (6 k-points): from 40 s (119 atoms, 5 steps) to 59 s (119 atoms, 8 steps) on 16 vCPUs (AMD EPYC), summing to 5.7 min.", "r²SCAN single point, 17 runs (119 atoms): from 25 s (6 k-points) to 63 s (6 k-points, spin-polarised) on 16 vCPUs (AMD EPYC), summing to 14 min.", "r²SCAN single point, 2 runs (20 atoms): 13 s (36 k-points) and 22 s (72 k-points) on 4 vCPUs (AMD EPYC).", "Together these used 6.5 vCPU-hours.", "Its runs, timed or not, include those on the perfect crystal, but not any shared ones behind its element's energy."]}}